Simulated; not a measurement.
{"formula": "Rb4NaPa3Se8", "space_group": "R-3m", "property": "magnetic ground state among collinear orders", "method": {"name": "r²SCAN+rVV10", "program": "dft", "known_error": "On compounds of Ce, Yb and the actinides in our tests, it told rightly whether a magnet has a net moment or is an antiferromagnet in 29 of 41, and gave moments to 30 of 43 that have no magnetic order. Its competing phases and elements may have used any of our builds. Put on one zero, their energies agreed within 0.13 meV per atom in nine of ten, but about one magnetic run in fifty ended in another state."}, "notes": ["The moments are spins alone, and a site's is that within a sphere whose radius is about 0.4 of its atom's shortest bond.", "The values with spin–orbit coupling rest on a further run, with no atom moved and the spins started along c. All the others leave it out.", "Few compounds of Pa have been made, so a missing competing phase is likelier than usual.", "A partly filled 5f shell has several states in r²SCAN, and a calculation can end in one that is up to 0.1 eV per atom above the lowest, with another gap and another ranking of the magnetic orders.", "The moments on protactinium are the spins alone, without the orbital moment, which opposes the spin and is usually as large or larger. The real moments on protactinium, and their order, may be quite different, or they may vanish.", "r²SCAN puts the filled 5f levels of protactinium too high and the empty ones too low, so the real gap may be much wider than r²SCAN's."], "caution": "Some of these results are doubtful; see the notes after them.", "structure": {"cell": {"a": 8.583, "c": 23.678}, "sites": [["Rb", "3a", 0, 0, 0], ["Rb", "9e", 0.5, 0, 0], ["Na", "3b", 0, 0, 0.5], ["Pa", "9d", 0.5, 0, 0.5], ["Se", "6c", 0, 0, 0.2343], ["Se", "18h", 0.1599, 0.8401, 0.1003]], "relaxed_in": "r²SCAN+rVV10", "starting_structure": "a calculated one from the Alexandria database"}, "values": {"magnetic_order": "antiferromagnetic", "kind_of_order_is_decided_in_this_method": false, "net_moment_μB_per_formula_unit": 0.0, "site_moments_μB": {"Pa": [1.23, -1.23, 1.11, -1.11]}, "with_spin_orbit": {"sizes_of_spin_moments_μB": {"Pa": 1.04}}, "without_it_on_the_same_k_points": {"sizes_of_spin_moments_μB": {"Pa": {"from": 1.11, "to": 1.23}}}}, "ground_state": {"method": "r²SCAN+rVV10", "program": "dft", "energy_above_hull_meV_per_atom": 21}, "notes_on_the_results": {"notes": ["The lowest orders lie so close that the rougher and the final runs rank them differently, so the kind of order isn't decided.", "By their coarse meshes of k-points, the list's energies can be several meV off.", "Spins are opposed in 2/3 of the Pa–Pa pairs at 4.29 Å. The spins form (110) layers 2.1 Å apart, two up and two down.", "This is the lowest state found from five collinear starts. The list's distances and energies, per Pa, are from rougher runs with fewer k-points, on the structure relaxed from parallel spins. With the two compared states relaxed and with the full k-points, this state lies 1.6 meV per Pa below parallel spins. The list leaves out the state without moments, which lies at +469. In the list, the states at 0, +0.2 and +53 are metals.", "In its magnetic order, a distortion strains the crystal by up to 0.5% and shifts atoms by up to 0.05 Å, which is averaged out in the structure that is given. Before that averaging, 1/3 of Pa has 6 Se (2 at 2.90, 2 at 2.91 and 2 at 2.96 Å) and 2/3 has 6 Se at 2.87 to 2.96 Å.", "The ground state's band edges weren't searched for again with spin–orbit coupling, so its gap with that may be too wide."]}}